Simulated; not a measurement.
{"material": "amorphous Zn₅₂Ga₂₉W₁₉ oxide", "family": "amorphous oxide semiconductors", "design": {"base": "Zn", "second": "W", "second_percent": 19, "third": "Ga", "third_percent": 29, "fourth": null, "fourth_percent": 0}, "nominal_atomic_percent": {"Ga": 11.49, "O": 60.4, "W": 7.52, "Zn": 20.59}, "method": "One cell of this glass, which learned potentials quenched from the melt and DFT then relaxed. One cell's values scatter about the glass's. Springs kept the hot anions from pairing. So fast a quench leaves more disorder than a real glass has, and the composition may really crystallise or unmix. VASP then calculated the cells in r²SCAN+rVV10 at one k-point, without spin. A cell counts as relaxed if no force is over 0.15 eV/Å. A learned potential proposes how the ions follow a strain or a field, and directions in which it slides are pinned. That can leave one cell's modulus a fifth too high. The moduli are Voigt's averages, an upper bound. Neighbours are counted within 1.32 times the cation's usual distance to its three nearest anions, and their means are over the cations. The mean bond length averages each kind of bond's median. The formation energy is from the elements' crystals and molecules, whose runs had their own cutoff and k-meshes, with no correction. The electrons' responses are plain r²SCAN's. The spectrum is of independent electrons on a finer mesh, with the empty bands raised by HSE06's shift. Tauc's line is fitted where α is 30,000 to 200,000 per cm, and no gap is given where it ends well below the cells' lowest transitions. The index is at 633 nm, from ε∞ in a finite field, with that spectrum's dispersion.", "check_against_measurements": {"summary": "Against measurements on dense films and bulk glasses of oxides and oxynitrides, this method's mean error, and its root-mean-square error in a change, were: density 1% low and 5% (45 cases); Young's modulus 18% low and 21% (29 cases); index 1% high and 3% (34 cases); dielectric constant κ 3% low and 37% (76 cases); Tauc gap 13% low and 23% (31 cases, and 1 with no value). Over amorphous materials of all sorts, they were 1% high and 2% for 50 bond lengths, and 1% high and 13% for 53 coordination numbers. No formation energy or thermal conductivity was compared.", "properties": {"density": {"bar": "met", "least_change_taken_as_resolved": "12%"}, "Young's modulus": {"bar": "missed, with an error in a change of 21% (23% among films), against a bar of 11% and 64% for predicting no change", "least_change_taken_as_resolved": "26%"}, "refractive index": {"bar": "missed, with an error in a change of 4.1% among films, against a bar of 3.5% and 19% for predicting no change", "least_change_taken_as_resolved": "7%"}, "dielectric constant κ": {"bar": "missed, with an error in a change of 37% (45% among films), against a bar of 15% and 90% for predicting no change", "least_change_taken_as_resolved": "57%"}, "mean bond length": {"bar": "missed, with an error in a change of 2.7% among films, against a bar of 2% and 22% for predicting no change", "least_change_taken_as_resolved": "4%"}, "mean coordination number": {"bar": "missed, with an error in a change of 13% (15% among films), against a bar of 10% and 69% for predicting no change", "least_change_taken_as_resolved": "17%"}}}, "atoms_in_the_cell": {"Ga": 12, "O": 59, "W": 7, "Zn": 20}, "density_g_per_cm3": 5.468, "youngs_modulus_gpa": 59.534, "mean_coordination": 4.462, "mean_bond_length_angstrom": 1.923, "formation_energy_ev_per_atom": -1.885, "bulk_modulus_gpa": 63.699, "shear_modulus_gpa": 22.144, "failures": [], "structure_from_the_learned_potential": {"cubic_cell_side_angstrom": 11.05, "positions_angstrom": {"Ga": [[6.932, 5.513, 8.738], [9.613, 3.674, 5.141], [6.259, 4.676, 5.652], [3.12, 0.708, 0.478], [1.113, 1.703, 5.845], [7.962, 5.785, 0.583], [6.794, 4.04, 2.906], [6.333, 10.314, 7.518], [7.666, 1.307, 2.108], [9.546, 5.071, 7.996], [4.497, 3.8, 0.014], [8.801, 11.029, 9.939]], "O": [[8.041, 3.063, 1.632], [10.447, 4.638, 6.489], [0.979, 4.804, 1.297], [9.227, 0.777, 2.919], [5.144, 8.262, 0.921], [3.922, 5.606, 0.19], [10.261, 8.791, 7.524], [1.228, 8.057, 4.8], [6.815, 10.763, 5.706], [4.776, 9.357, 7.698], [7.838, 4.27, 4.746], [10.368, 7.36, 2.566], [6.743, 5.0, 10.517], [0.176, 4.939, 8.872], [0.372, 11.04, 6.215], [0.189, 2.314, 1.996], [1.386, 2.767, 7.33], [4.223, 11.031, 10.315], [7.484, 5.669, 2.3], [2.447, 6.032, 3.557], [5.246, 3.779, 1.698], [5.253, 2.912, 9.71], [0.735, 10.868, 3.333], [10.193, 4.737, 3.595], [6.583, 9.448, 3.395], [5.432, 4.906, 4.056], [2.43, 4.658, 5.778], [0.328, 7.273, 11.04], [5.303, 3.042, 6.077], [6.602, 0.369, 0.953], [9.275, 9.791, 4.729], [7.064, 8.539, 6.656], [10.818, 2.275, 4.814], [6.444, 2.014, 3.443], [3.137, 3.062, 3.254], [7.65, 9.966, 8.893], [10.11, 0.479, 8.602], [9.688, 0.677, 0.397], [5.672, 7.099, 9.304], [2.781, 1.277, 5.289], [9.441, 4.728, 0.13], [9.894, 9.396, 10.274], [8.088, 3.963, 8.338], [7.885, 1.607, 9.789], [8.542, 6.505, 8.58], [1.346, 0.247, 0.71], [6.082, 1.039, 7.966], [8.0, 7.426, 4.618], [1.641, 10.109, 8.618], [3.883, 0.242, 2.206], [3.15, 8.088, 9.999], [5.994, 5.695, 7.138], [1.427, 6.462, 6.963], [3.103, 2.561, 0.43], [8.409, 7.566, 0.487], [2.891, 4.657, 8.582], [3.862, 7.318, 5.726], [10.305, 9.656, 1.797], [8.499, 1.971, 6.028]], "W": [[10.065, 8.262, 0.625], [4.508, 7.232, 10.668], [7.567, 9.139, 4.856], [2.283, 6.706, 5.312], [10.898, 0.552, 1.746], [1.526, 4.584, 7.539], [0.083, 10.291, 7.822]], "Zn": [[0.249, 5.333, 10.725], [1.902, 3.258, 1.78], [9.928, 3.805, 1.879], [5.937, 1.01, 10.108], [5.041, 2.677, 7.902], [8.893, 6.19, 3.515], [3.919, 4.884, 2.917], [0.611, 5.924, 2.775], [5.304, 7.583, 7.137], [3.514, 9.839, 8.989], [5.576, 10.006, 1.758], [9.538, 0.753, 4.861], [8.047, 3.328, 10.587], [10.897, 9.008, 3.718], [7.959, 2.008, 7.868], [2.551, 0.387, 3.624], [3.55, 3.106, 5.146], [4.696, 2.038, 2.545], [8.442, 8.351, 8.21], [6.662, 1.628, 5.342]]}}, "structure_relaxed_by_dft": {"cubic_cell_side_angstrom": 10.993, "positions_angstrom": {"Ga": [[6.895, 5.495, 8.683], [9.58, 3.633, 5.139], [6.224, 4.679, 5.591], [3.077, 0.677, 0.421], [1.139, 1.671, 5.877], [7.932, 5.812, 0.567], [6.713, 4.025, 2.869], [6.285, 10.257, 7.457], [7.622, 1.262, 2.109], [9.535, 5.06, 7.977], [4.405, 3.782, 10.954], [8.695, 10.975, 9.929]], "O": [[7.934, 3.032, 1.606], [10.428, 4.636, 6.459], [1.299, 4.919, 1.258], [9.184, 0.778, 2.957], [5.1, 8.213, 0.937], [3.908, 5.596, 0.137], [10.171, 8.717, 7.493], [1.198, 7.985, 4.794], [6.829, 10.696, 5.643], [4.684, 9.344, 7.55], [7.799, 4.247, 4.69], [10.296, 7.297, 2.494], [6.704, 5.001, 10.467], [0.21, 4.875, 8.877], [0.328, 10.965, 6.213], [0.131, 2.385, 1.903], [1.379, 2.716, 7.382], [4.196, 10.959, 10.2], [7.435, 5.655, 2.282], [2.415, 5.935, 3.587], [5.156, 3.743, 1.662], [5.248, 2.902, 9.646], [0.74, 10.896, 3.331], [10.15, 4.708, 3.572], [6.633, 9.378, 3.33], [5.346, 4.866, 4.008], [2.423, 4.601, 5.792], [0.335, 7.235, 10.919], [5.297, 3.04, 6.032], [6.54, 0.348, 0.95], [9.277, 9.683, 4.695], [7.034, 8.516, 6.654], [10.84, 2.276, 4.786], [6.4, 1.992, 3.431], [3.087, 2.881, 3.23], [7.514, 9.899, 8.93], [9.923, 0.52, 8.518], [9.538, 0.667, 0.465], [5.68, 7.126, 9.226], [2.823, 1.235, 5.365], [9.419, 4.718, 0.181], [9.893, 9.396, 10.166], [8.06, 3.951, 8.291], [7.799, 1.615, 9.759], [8.518, 6.477, 8.587], [1.29, 0.278, 0.677], [6.077, 1.058, 7.855], [7.915, 7.316, 4.677], [1.567, 10.124, 8.645], [3.842, 0.201, 2.145], [3.119, 8.067, 9.91], [5.947, 5.678, 7.09], [1.493, 6.42, 7.02], [3.035, 2.529, 0.349], [8.359, 7.595, 0.443], [2.966, 4.564, 8.597], [3.866, 7.272, 5.649], [10.359, 9.604, 1.771], [8.513, 1.985, 5.987]], "W": [[10.045, 8.234, 0.581], [4.491, 7.22, 10.582], [7.561, 9.068, 4.829], [2.269, 6.642, 5.321], [10.823, 0.587, 1.759], [1.57, 4.53, 7.574], [0.002, 10.239, 7.836]], "Zn": [[0.301, 5.26, 10.734], [1.873, 3.212, 1.746], [9.741, 3.766, 1.924], [5.888, 0.985, 10.035], [5.006, 2.681, 7.847], [8.842, 6.175, 3.505], [3.829, 4.804, 2.85], [0.609, 5.861, 2.738], [5.266, 7.557, 7.079], [3.447, 9.79, 8.867], [5.513, 9.932, 1.773], [9.57, 0.715, 4.883], [7.955, 3.334, 10.535], [10.886, 8.952, 3.681], [7.958, 1.999, 7.832], [2.566, 0.526, 3.608], [3.555, 3.078, 5.108], [4.7, 1.967, 2.471], [8.356, 8.314, 8.23], [6.653, 1.629, 5.333]]}}, "run_times": ["melt and quench on the learned potential PET-MAD-S 1.6 (with VASP's single points, to correct its pressure), 6 runs (98 to 104 atoms): 2,823 to 4,070 s each on 16 vCPUs (AMD EPYC).", "r²SCAN+rVV10 relaxation in VASP, 6 runs (98 to 104 atoms): 2,291 to 4,010 s each on 16 vCPUs (AMD EPYC, Intel Xeon).", "r²SCAN response to a field in VASP, 4 runs (99 to 104 atoms): 1,726 to 3,498 s each on 16 vCPUs (AMD EPYC, Intel Xeon).", "r²SCAN+rVV10 force constants in VASP, 4 runs (99 to 104 atoms): 1,124 to 1,936 s each on 16 vCPUs (AMD EPYC, Intel Xeon).", "r²SCAN+rVV10 elastic constants in VASP, 6 runs (98 to 104 atoms): 2,635 to 4,521 s each on 16 vCPUs (AMD EPYC).", "HSE06 levels in VASP, 4 runs (99 to 104 atoms): 318 to 467 s each on 16 vCPUs (AMD EPYC).", "r²SCAN optical spectrum in VASP, 4 runs (99 to 104 atoms): 2,163 to 3,072 s each on 16 vCPUs (AMD EPYC)."]}